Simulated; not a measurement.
{"formula": "K4Si23", "space_group": "Pm-3n", "property": "sound speeds, the Debye temperature, and rough estimates of the thermal conductivity", "method": {"name": "Christoffel's equation for sound, starting from the crystal as relaxed in PBE+D3", "program": "dft", "run_in": "PBE+D3", "by_quantity": ["Debye temperature, longitudinal speed of sound, transverse speed of sound: PBE+D3, from the elastic constants"], "in_general": "The elastic constants, from strained cells in the ground state's own method, give the speeds and the Debye temperature. Cahill's model gives the conductivity of a glass, and Slack's formula a rough one for the crystal, with no scattering calculated and the anharmonicity guessed from Poisson's ratio. In our test on 51 measured crystals, with r²SCAN's elastic constants, Slack's was typically off by a factor of 2.6, either way. The ground state's own program gives the stresses. Our own scripts fit the elastic constants to them, and apply the published formulas."}, "values": {"longitudinal_sound_speed_of_a_polycrystal_in_km/s": 7.84, "shear_sound_speed_of_a_polycrystal_in_km/s": 4.71, "Debye_mean_of_the_sound_speeds_in_km/s": 5.21, "highest_sound_speed_in_any_direction_in_km/s": 8.01, "lowest_sound_speed_in_any_direction_in_km/s": 4.42, "acoustic_impedance_of_a_polycrystal_in_MRayl": 19.5, "Debye_temperature_from_the_elastic_constants_in_K": 573, "least_lattice_thermal_conductivity_at_300_K_by_Cahill's_model_in_W/(m_K)": 1.07, "lattice_thermal_conductivity_at_300_K_by_Slack's_formula_in_W/(m_K)": null}, "structure": {"cell": {"a": 10.232}, "sites": [["K", "2a", 0, 0, 0], ["K", "6c", 0.25, 0, 0.5], ["Si", "6d", 0.25, 0.5, 0], ["Si", "16i", 0.1847, 0.1847, 0.1847], ["Si", "24k", 0, 0.1182, 0.3071]], "relaxed_in": "PBE+D3", "starting_structure": "a calculated one from the Materials Project"}, "notes_on_the_results": {"notes": ["Sound, from the elastic constants by the DFT code's PBE+D3: in a polycrystal 7.84 km/s lengthwise and 4.71 in shear, from a bulk modulus of 79.1 GPa, a shear modulus of 55.3 GPa and a density of 2.49 g/cm³. Its acoustic impedance is 19.5 MRayl.", "The three waves' speeds in km/s are 7.61, 4.92 and 4.92 along a. Over all directions they range from 4.42 to 8.01.", "Debye temperature: 573 K, from a mean speed of 5.21 km/s, which is over the single crystal's directions and weights the slowest waves most.", "Cahill's model gives 1.07 W/(m K) at 300 K for the conductivity that its lattice would have as a glass, which is roughly the least that it could have.", "In PBE+D3 it is a metal, whose electrons carry and scatter heat, so Slack's estimate is left out."]}, "run_times": {"this_calculation": ["PBE+D3 relaxation in a fixed cell for the elastic constants, 2 runs (54 atoms, 7×7×7 k-mesh, 5 steps): 2.1 to 4.8 min each on 16 vCPUs."]}}